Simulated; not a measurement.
{"formula": "WB3", "space_group": "P6_3/mmc", "property": "surface energy and work function", "of": {"face": "(0 0 0 1)", "termination": "half a plane of W, with 3 B at 1.57 Å beneath it as cut"}, "method": {"name": "r²SCAN on a slab", "program": "dft", "known_error": "In our r²SCAN tests, work functions were 0.2 eV too low on average and up to 0.7 (37 faces of 16 crystals), and five elements' mean surface energies within 21% of measurement; compounds' are untested."}, "notes": ["The surface stress is rough: in our test on one face of a metal, it went from 0.8 to 1.9 N/m with the mesh and the thickness.", "The cut leaves half of one plane on each side, and a face that ends in a whole plane can have very different values.", "The cut breaks 51.6 W–B (2.33 to 2.34 Å) and 8.6 W–W (2.99 to 3.15 Å) bonds per nm², for the two new faces together.", "The slab is bare and stoichiometric. A learned potential (PET-OMat) chose its cut and starting positions, from which r²SCAN relaxed it. A reconstruction may have been missed, and no other thickness was tried.", "The values leave out spin–orbit coupling."], "values": {"surface_energy_J_per_m2": 3.91, "work_function_eV": 4.75, "tensile_surface_stress_averaged_over_directions_N_per_m": 0.7, "outer_atoms_move_out_from_slab_middle_A": {"W": -0.25}}, "structure": {"cell": {"a": 5.181, "c": 6.299}, "sites": [["W", "2b", 0, 0, 0.25], ["W", "2c", "1/3", "2/3", 0.25], ["B", "12i", 0.3347, 0, 0]], "relaxed_in": "r²SCAN", "starting_structure": "a calculated one from the Open Quantum Materials Database", "slab": {"atoms": 64, "thickness_A": 12.6, "surface_cell": {"a": 5.18, "b": 8.97, "gamma": 90.0}}}, "ground_state": {"method": "r²SCAN", "program": "dft", "energy_above_hull_meV_per_atom": 11, "magnetic_order": "none"}, "notes_on_the_results": {"notes": ["Another cut of this face gives 4.13 J/m², as the mean of its two sides.", "Another cut of this face gives 4.08 J/m², as the mean of its two sides.", "The remaining notes are on the crystal's structure and ground state.", "The crystal lies 11 meV per atom above another structure of this formula, one built by analogy with a form of MoB₃, in space group R-3m."]}, "run_times": {"this_property": ["The learned potential PET-OMat, first guess at the structure, which DFT may not use (16 atoms): 8 s on 4 vCPUs (AMD EPYC).", "The learned potential PET-OMat, screening and relaxations of candidate slabs, 4 runs: from 43 s (at most 112 atoms, 1 face) to 5.2 min (at most 112 atoms, 12 faces) on 16 vCPUs, summing to 9.3 min.", "r²SCAN relaxation in a fixed cell, 5 runs (cell with vacuum): from 10 s (32 atoms, 49 k-points, 5 steps) to 74 s (64 atoms, 35 k-points, 8 steps) on 16 vCPUs, summing to 3.0 min.", "r²SCAN single point, 9 runs: from 4 s (16 atoms, 11×11×11 k-mesh) to 55 s (96 atoms, 49 k-points, cell with vacuum) on 16 vCPUs, summing to 4.1 min.", "Together these used 4.4 vCPU-hours.", "These runs were for 5 cuts of its faces together."]}}